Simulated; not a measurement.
{"formula": "AgZnAsO4", "space_group": "I-4", "property": "elastic stiffness", "method": {"name": "r²SCAN, from the stresses under strains of about 1% with the atoms relaxed, at 0 K", "program": "dft", "known_error": "In our tests of r²SCAN on semiconductors and insulators without moments, the bulk modulus was typically 6% from the measured one (167 crystals), and the shear modulus 4%, mostly too high (57)."}, "notes": ["The constants are the independent ones, in Voigt's notation, with x along a and y in the plane of a and b.", "The first three moduli are a polycrystal's, as Hill's means of Reuss's and Voigt's bounds, and they give the sound speeds and the Debye temperature. The hydrostatic bulk modulus is a single crystal's, in the limit of zero pressure. The minimum conductivity is Cahill's estimate of what vibrations alone would carry in the same solid fully disordered, at high temperature, and isn't the crystal's.", "An elastically stable crystal can still have unstable vibrations.", "The remaining notes are on the crystal's structure and ground state.", "r²SCAN puts Cu's and Ag's filled d levels too high, so such a compound's gap is typically 0.8 to 1.5 eV too narrow, and can close."], "caution": "Some of these results are doubtful; see the notes after them.", "values": {"bulk_modulus_GPa": 47.1, "shear_modulus_GPa": 15.3, "young_modulus_GPa": 41.4, "poisson_ratio": 0.35, "elastically_stable": true, "elastic_constants_GPa": {"C11": 83.2, "C12": 61.7, "C13": 41.3, "C33": 39.3, "C44": 21.3, "C66": 23.3, "C16": 1.2}, "density_g_per_cm3": 5.08, "hydrostatic_bulk_modulus_GPa": 39.2, "bulk_modulus_bounds_GPa": [39.2, 54.9], "shear_modulus_bounds_GPa": [13.3, 17.3], "universal_anisotropy_index": 1.9, "bulk_over_shear_modulus": 3.08, "young_moduli_along_x_y_z_GPa": [31.3, 31.3, 15.8], "linear_compressibilities_along_x_y_z_per_TPa": [-0.88, -0.88, 27.3], "longitudinal_sound_speed_km_per_s": 3.64, "transverse_sound_speed_km_per_s": 1.73, "mean_sound_speed_km_per_s": 1.95, "debye_temperature_K": 238, "minimum_lattice_thermal_conductivity_W_per_m_K": 0.66}, "structure": {"cell": {"a": 5.048, "c": 8.002}, "sites": [["Ag", "2a", 0, 0, 0], ["Zn", "2c", 0, 0.5, 0.25], ["As", "2b", 0, 0, 0.5], ["O", "8g", 0.1661, 0.2216, 0.3805]], "relaxed_in": "r²SCAN", "starting_structure": "a calculated one from the Alexandria database"}, "ground_state": {"method": "r²SCAN", "program": "dft", "energy_above_hull_meV_per_atom": 19, "magnetic_order": "none"}, "notes_on_the_results": {"notes": ["The crystal is so anisotropic that its polycrystal's bulk modulus, and what follows from that, is only a rough guide."]}, "run_times": {"this_property": ["r²SCAN relaxation in a fixed cell for the elastic constants, 4 runs (7 atoms, 6×6×6 k-mesh, 6 steps): 11 to 23 s each on 16 vCPUs (AMD EPYC), summing to 65 s.", "r²SCAN relaxation in a fixed cell for the elastic constants (7 atoms, 6×6×6 k-mesh, 1 step): 10 s on 4 vCPUs (AMD EPYC).", "Together these used 18 vCPU-minutes."]}}